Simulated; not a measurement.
{"formula": "Al2Te2Se", "space_group": "Imm2", "property": "refractive index and optical absorption", "method": {"name": "r²SCAN+rVV10 by independent particles, moved to HSE06's gap, without excitons, local fields, phonons or spin–orbit coupling", "program": "dft", "known_error": "In our tests on 54 crystals with direct gaps over 1.2 eV, it missed the refractive index measured below the gap by 3% on average, while Abbe numbers were about a quarter too high, and absorption near the edge was often only half the measured."}, "notes": ["If p, d or f levels of Te form a band edge, spin–orbit coupling mixes them, which can brighten a weak or forbidden transition, though not one that parity forbids, and can shrink the spread between polarisations.", "The onsets share the error of HSE06's gap. In our tests on 150 semiconductors to which it gave 1 to 4 eV, HSE06 missed the measured gap by 0.3 eV on average, and was up to about 1 eV too narrow in ionic ones.", "Coordinates of k are in the reciprocal axes of the conventional cell.", "The remaining notes are on the crystal's structure and ground state.", "The gap in r²SCAN+rVV10 is typically 20 to 30% too narrow, by our tests."], "structure": {"cell": {"a": 4.132, "b": 12.202, "c": 5.91}, "sites": [["Al", "4d", 0, 0.1529, 0], ["Te", "4d", 0, 0.3427, 0.2169], ["Se", "2a", 0, 0, 0.2362]], "relaxed_in": "r²SCAN+rVV10", "starting_structure": "a calculated one, made by putting other elements into a structure from the Materials Project or the Crystallography Open Database and relaxing it with the learned potential PET-OMat"}, "values": {"refractive_index_at_long_wavelengths": 2.55, "electronic_permittivity": 6.52, "refractive_index_at_589_nm": 2.74, "refractive_index_at_589_nm_by_polarisation": {"along a": 2.74, "along b": 2.74, "along c": 2.73}, "birefringence_at_long_wavelengths": 0.016, "birefringence_at_589_nm": 0.019, "abbe_number": null, "onset_of_direct_absorption_at_1_per_μm_eV": 3.04, "onset_above_band_gap_eV": 0.34, "onset_of_direct_absorption_at_10_per_μm_eV": 3.69, "direct_absorption_at_589_nm_per_μm": 0, "efficiency_of_an_ideal_solar_cell_0.5_μm_thick_by_direct_absorption_percent": 4.2}, "ground_state": {"method": "r²SCAN+rVV10", "program": "dft", "energy_above_hull_meV_per_atom": 22, "magnetic_order": "none"}, "notes_on_the_results": {"notes": ["Every transition is moved up by 0.47 eV, which makes the least direct gap 2.70 eV, as in HSE06. That is also its band gap.", "The transition across r²SCAN+rVV10's least direct gap, at the zone-boundary point k = (0, 1, 0), is weak: its Kane energy 2|p|²/m is 0.05 eV, as a mean over polarisations (0.15 along a, 0.00 along b and 0.00 along c). The first transition at that point whose mean Kane energy is 1 eV or more lies 1.32 eV higher.", "Direct absorption that is under 1 per μm, but can still matter in a thick piece, begins at the least direct gap of 2.70 eV.", "Some polarisation reaches 1 per μm at 2.91 eV, and at 3.49 eV all of them do, a spread of 0.58 eV. By axis, it is first reached at 2.91 eV along a, 3.49 eV along b and 3.47 eV along c.", "Up to 10 eV, the mean ε₂, smoothed, has peaks of 14 at 5.2 eV and 13 at 5.7 eV.", "The mean index rises by 0.1591 from 656 to 486 nm, for an Abbe number of 10.9, which doesn't count, since the crystal absorbs at or near those wavelengths.", "Sunlight (AM1.5G) offers 4.0 mA/cm² above the band gap of 2.70 eV, of which a film 500 nm thick on a mirror, with no reflection at its front, absorbs 1.9. With only the radiative loss of a perfect absorber with that gap, a film's efficiency would be 4.2%.", "Spin–orbit coupling, which is left out, narrows the band gap by 0.12 eV, but hardly changes the least direct one."]}, "run_times": {"this_property": ["HSE06 single point with band energies (5 atoms, 72 k-points, bands at 2 k-points): 17 s on 16 vCPUs (AMD EPYC).", "r²SCAN+rVV10 single point with independent-particle optics, 2 runs (5 atoms, 120 k-points): 20 s (1 k-point for the optics, 11 empty bands) and 96 s (27 empty bands) on 4 vCPUs (AMD EPYC).", "Together these used 12 vCPU-minutes."]}}